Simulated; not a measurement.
{"formula": "Tl2SiS3", "space_group": "P-1", "property": "Seebeck coefficient against doping and temperature", "of": {"carriers": "electrons"}, "method": {"name": "Boltzmann equation at a constant relaxation time, on HSE06's bands with spin–orbit coupling, as our own script fitted them to its levels and r²SCAN's", "program": "The DFT code and BoltzTraP2 26.3.1", "known_error": "In our only tests with gaps over 1 eV in r²SCAN, on three oxides and TiCoSb, whose gaps reach 2.2 eV, it fell short of all 14 measured coefficients, typically by a third."}, "notes": ["BoltzTraP2 interpolated the bands from 601 k-points that symmetry leaves distinct, and misses further points near the edges by about 1 meV.", "Each mass is that of one parabolic band with as many electrons and the same conductivity or Seebeck coefficient.", "The values without an axis are for grains of all orientations side by side. In so low a symmetry the axes are the conductivity's principal ones, which are found anew at each doping and temperature.", "While one sign of carrier conducts, the coefficient depends on how the relaxation time changes with energy, and not on its length. The second set of values has scattering in proportion to the density of states, which in doped crystals missed measurements by more, nearly always falling short, and sometimes had the wrong sign.", "The highest power factor is sought among the dopings of 10¹⁷ to 10²¹ per cm³ that give the coefficient the carriers' own sign, and leave the Fermi level within 0.5 eV of the gap.", "Doping only moves the Fermi level in the static crystal's bands, which is crude at 10²¹ per cm³. Phonon drag and polarons are left out, and whether the crystal can be so doped or so heated isn't calculated.", "The remaining notes are on the crystal's structure and ground state.", "The gap in r²SCAN+rVV10 is typically 20 to 30% too narrow, by our tests.", "With spin–orbit coupling a gap in r²SCAN+rVV10 is usually too narrow, so it needn't be nearer the real one than the gap without."], "caution": "The crystal's structure or ground state is in some doubt; see the notes after the results.", "values": {"net_doping_per_cm3": [1e+18, 1e+19, 1e+20, 1e+21], "seebeck_coefficient_microvolt_per_K": {"300 K": [-591, -393, -202, -52], "600 K": [-668, -470, -274, -92], "900 K": [-709, -510, -313, -123]}, "seebeck_coefficient_with_scattering_by_density_of_states_microvolt_per_K": {"300 K": [-546, -349, -162, -30], "600 K": [-626, -428, -233, -55], "900 K": [-668, -470, -272, -83]}, "seebeck_coefficient_by_axis_microvolt_per_K": {"best conducting": {"300 K": [-577, -379, -187, -45], "600 K": [-653, -455, -259, -83], "900 K": [-695, -497, -300, -112]}, "second": {"300 K": [-601, -403, -211, -49], "600 K": [-673, -475, -277, -87], "900 K": [-708, -510, -312, -117]}, "third": {"300 K": [-647, -449, -251, -72], "600 K": [-714, -516, -317, -120], "900 K": [-749, -551, -352, -156]}}, "conductivity_over_relaxation_time_1e18_per_ohm_m_s": {"300 K": [0.035, 0.35, 3.5, 30], "600 K": [0.032, 0.32, 3.2, 27], "900 K": [0.028, 0.28, 2.8, 23]}, "conductivity_over_relaxation_time_by_axis_1e18_per_ohm_m_s": {"best conducting": {"300 K": [0.065, 0.64, 6.2, 43], "600 K": [0.052, 0.52, 5.0, 38], "900 K": [0.042, 0.42, 4.1, 32]}, "second": {"300 K": [0.032, 0.32, 3.2, 31], "600 K": [0.031, 0.31, 3.1, 27], "900 K": [0.027, 0.27, 2.7, 22]}, "third": {"300 K": [0.01, 0.1, 1.1, 18], "600 K": [0.014, 0.14, 1.5, 16], "900 K": [0.015, 0.15, 1.5, 15]}}, "fermi_level_above_the_conduction_band_bottom_eV": {"300 K": [-0.11, -0.05, 0.02, 0.16], "600 K": [-0.28, -0.16, -0.04, 0.14], "900 K": [-0.47, -0.29, -0.11, 0.12]}, "conductivity_mass_in_electron_masses": {"300 K": [0.79, 0.8, 0.8, 0.93], "600 K": [0.87, 0.87, 0.88, 1.0], "900 K": [1.0, 1.0, 1.0, 1.2]}, "seebeck_mass_in_electron_masses": {"300 K": [2.1, 2.1, 2.1, 1.7], "600 K": [1.9, 1.9, 1.9, 1.6], "900 K": [1.8, 1.8, 1.7, 1.5]}, "highest_power_factor_over_relaxation_time_1e10_W_per_m_K2_s": {"300 K": 16, "600 K": 31, "900 K": 41}, "doping_at_that_power_factor_per_cm3": {"300 K": 2e+20, "600 K": 4e+20, "900 K": 5e+20}, "seebeck_coefficient_at_that_power_factor_microvolt_per_K": {"300 K": -149, "600 K": -170, "900 K": -181}, "gap_of_these_bands_eV": 2.51}, "structure": {"cell": {"a": 6.549, "b": 6.681, "c": 8.328, "alpha": 68.2, "beta": 90.86, "gamma": 68.52}, "sites": [["Tl", "2i", 0.0592, 0.1115, 0.1713], ["Tl", "2i", 0.3112, 0.2574, 0.6098], ["Si", "2i", 0.4538, 0.4318, 0.1789], ["S", "2i", 0.1277, 0.5076, 0.2269], ["S", "2i", 0.2996, 0.7474, 0.5977], ["S", "2i", 0.479, 0.7511, 0.9962]], "relaxed_in": "r²SCAN+rVV10", "starting_structure": "a calculated one from the Materials Project"}, "ground_state": {"method": "r²SCAN+rVV10", "program": "dft", "energy_above_hull_meV_per_atom": 0, "magnetic_order": "none"}, "notes_on_the_results": {"notes": ["The bands are r²SCAN's, corrected by a fit to HSE06's own levels at 48 k-points. Near the edges the fit misses a point that is left out of it by about 3 meV, on average.", "The bands have a gap of 2.51 eV, against a gap of 2.14 eV in r²SCAN with spin–orbit coupling.", "Within 0.3 eV of their bottom, the conduction bands have minima at the zone-boundary point k = (0, 0.5, 0.5) (one valley), at a point near k = (0.33, 0.6, 0.13) (2 valleys, 0.04 eV higher) and at Γ (one valley, 0.24 eV higher). Here k is in the reciprocal axes of the conventional cell. Valleys with a barrier of under 15 meV between them count as one.", "The remaining notes are on the crystal's structure and ground state.", "Learned potentials relaxed some other structures of this formula and put them higher, and DFT didn't calculate them, so one may still be lower."]}, "run_times": {"this_property": ["r²SCAN single point (12 atoms, 36 k-points): 9 s on 4 vCPUs (AMD EPYC).", "r²SCAN single point (12 atoms, 120 k-points): 8 s on 16 vCPUs (AMD EPYC).", "r²SCAN single point with band energies, 2 runs (12 atoms, 36 k-points): 6 s (bands at 53 k-points) and 10 s (bands at 102 k-points) on 16 vCPUs (AMD EPYC).", "r²SCAN single point with band energies, 2 runs (12 atoms, 36 k-points): 12 s (bands at 15 k-points) and 16 s (bands at 30 k-points) on 4 vCPUs (AMD EPYC).", "r²SCAN+SOC single point with band energies, 9 runs (12 atoms, 36 k-points): from 10 s (bands at 7 k-points) to 41 s (bands at 135 k-points) on 16 vCPUs, summing to 3.9 min.", "Gaussian-process model of a hybrid's correction to the bands, 3 runs: 3 s each on 4 vCPUs (AMD EPYC), summing to 9 s.", "HSE06+SOC single point with band energies, 2 runs (12 atoms, 12 k-points, light settings): 73 s (bands at 23 k-points) and 87 s (bands at 18 k-points) on 16 vCPUs (AMD EPYC).", "BoltzTraP2, band interpolation and Boltzmann transport (12 atoms, 11 bands, 601 irreducible k-points): 10 s on 4 vCPUs (AMD EPYC).", "BoltzTraP2, band interpolation and search for valleys (12 atoms, 11 bands, 601 irreducible k-points): 6 s on 4 vCPUs (AMD EPYC).", "Together these used 1.9 vCPU-hours."]}}